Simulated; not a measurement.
{"formula": "SrRu2Ge3", "space_group": "Cmcm", "property": "orbital make-up of the electronic states", "method": {"name": "r²SCAN, with Löwdin's projections of the states", "program": "our DFT code", "known_error": "In our tests on 61 crystals, our DFT code and VASP agreed within 0.05 eV on a centre and 1 point on a share nine times in ten, but another choice of orbitals often changes a share by 10 to 60% of itself, and typically moves a centre by 0.1 eV, or by 0.3 for an early metal's d and 0.7 for a metal's p."}, "notes": ["Our DFT code projects the states on free atoms' orbitals, made orthogonal by Löwdin's method, and our own script averages over energy, so counts and shares are approximate.", "A shell's centre is the mean energy of the middle 80% of its filled states, over all its element's atoms, and its marks are the means around their 10% and 90% points. Its count includes its share of the bonds, so a formally empty shell has one too.", "Energies are from the Fermi level, and states are counted down to −12 eV, or −17 for Ge 4s and Ge 4p. A shell may have gaps between its marks, so its centre is a mean and needn't be a level. Weight in a distant band can pull a mark far out, and the centre too.", "Densities of states are of both spins, and are converged to about 5%, except beside narrow peaks and in dips. Those at the Fermi level are averaged over about 0.1 eV, so beside a steep edge they take in its tail.", "The rest of the states lies in shells that aren't named, such as most elements' outer s, or in no orbital, as between the atoms. Most metals' empty p shells aren't projected on, so their neighbours' counts and shares take in part of that weight.", "The empty d shell of Sr is projected on for the shares, and not for the counts.", "The d shell of Sr is wide enough to take in part of the neighbours' states, so its weight at the Fermi level can be too high."], "values": {"filled_shells": {"Ru 4d": {"electrons_per_atom": 7.6, "centre_eV": -2.59, "lower_mark_eV": -5.5, "upper_mark_eV": -0.8}, "Ge 4s": {"electrons_per_atom": 1.4, "centre_eV": -9.48, "lower_mark_eV": -11.6, "upper_mark_eV": -5.4}, "Ge 4p": {"electrons_per_atom": 2.8, "centre_eV": -3.77, "lower_mark_eV": -7.4, "upper_mark_eV": -1.1}}, "states_at_the_fermi_level_per_eV_per_atom": 0.42, "mean_states_per_eV_per_atom_in_ranges_from_the_fermi_level": {"−1.5 to 0 eV": 0.63, "−0.3 to 0 eV": 0.47, "0 to 0.3 eV": 0.4, "0 to 1.5 eV": 0.45}, "shares_at_the_fermi_level_percent": {"Ru 4d": 52, "Ge 4p": 27, "Sr 4d": 12, "Ge 4s": 3, "the rest": 6}, "states_at_the_fermi_level_per_eV_per_atom_of_its_element": {"Sr 4d": 0.31, "Ru 4d": 0.66, "Ge 4s": 0.028, "Ge 4p": 0.22}}, "structure": {"cell": {"a": 10.184, "b": 7.596, "c": 5.727}, "sites": [["Sr", "4c", 0, 0.1578, 0.25], ["Ru", "8e", 0.3064, 0, 0], ["Ge", "4c", 0, 0.5698, 0.25], ["Ge", "8g", 0.1887, 0.7901, 0.25]], "relaxed_in": "r²SCAN", "starting_structure": "a calculated one from the Alexandria database"}, "ground_state": {"method": "r²SCAN", "program": "our DFT code", "energy_above_hull_meV_per_atom": 108, "magnetic_order": "none"}, "notes_on_the_results": {"notes": ["Within 1.5 eV of the Fermi level the density of states, per eV and atom and averaged over about 0.1 eV, is highest (0.91) at the lower end of that range. Within 1.5 eV of the Fermi level it is lowest (0.36) at +0.40 eV."]}, "run_times": {"this_property": ["Our DFT code, r²SCAN single point with density of states, 2 runs (12 atoms, 6×6×6 k-mesh, 1,452-point k-mesh for the density of states): 31 to 38 s each on 16 vCPUs (AMD EPYC).", "Of these, the runs added for the analysis of the shells (methods run: r²SCAN) used 10 vCPU-minutes.", "Of these, the runs added for the analysis of the Fermi level (methods run: r²SCAN) used 8.3 vCPU-minutes.", "A calculation may also rest on runs that weren't added for it."]}}